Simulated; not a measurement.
{"formula": "La12Co2Ir5", "space_group": "C2/m", "property": "relaxed structure and formation energy", "method": {"name": "r²SCAN", "program": "our DFT code", "known_error": "On alloys and other crystals with few anions or none in our tests, it missed measured formation enthalpies by 0.05 eV per atom and volumes by 1.5% on average. Its competing phases and elements may have used any of our builds. Put on one zero, their energies agreed within 0.13 meV per atom in nine of ten, but about one magnetic run in fifty ended in another state."}, "notes": ["A learned potential took the relaxation's first steps, and DFT finished it. No distortion of lower symmetry was looked for, except any that an order of spins or orbitals brings, so the crystal may be unstable against one.", "The values with spin–orbit coupling rest on a further run, with no atom moved. All the others leave it out. In our tests on six compounds, our DFT code and VASP differed by 0.01 eV per atom on average in the coupling's effect on the formation energy.", "The hull is built from a list of measured and predicted phases of these elements, in the same method. Most of those were relaxed by a learned potential and then loosely by DFT, which in a few left the potential's cell as it was.", "In our tests the cohesive energies of 22 transition metals missed by 0.4 eV per atom on average, and a compound carries its elements' errors in proportion.", "The states at the Fermi level are averaged over about 0.1 eV.", "A label such as La1 counts that element's sites, in the structure's order.", "The formation energy is relative to double hcp La, ferromagnetic fcc Co (lower in r²SCAN than its usual form) and fcc Ir.", "Our list of phases has no other structure of this formula, so none was compared.", "r²SCAN puts the magnetic metals Cr, Fe and Co too low in energy beside many of their compounds, so one that has been made can seem unstable, most of all where that element is among its competing phases. In our tests, the formation energies of CoSb, Co₂P, Zr₂Co, HfCo₂, FeGe, FeSi and Cr₃Si lay about 0.1 to 0.2 eV per atom above measured ones, but those of Pt's alloys with Cr or Fe (CrPt₃, FePt, FePt₃ and Fe₃Pt) lay about as far below."], "caution": "Some of these results are doubtful; see the notes after them.", "values": {"formation_energy_eV_per_atom": -0.49, "energy_above_hull_meV_per_atom": 70, "cohesive_energy_eV_per_atom": 5.35, "band_gap_eV": 0.0, "states_at_fermi_level_per_eV_per_atom": 0.8, "unenhanced_sommerfeld_coefficient_mJ_per_K2_per_mol_of_atoms": 1.88, "density_g_per_cm3": 8.28, "volume_Å3_per_atom": 28.98, "magnetic_order": "none", "formation_energy_with_spin_orbit_eV_per_atom": -0.472, "band_gap_with_spin_orbit_eV": 0.0, "states_at_fermi_level_with_spin_orbit_per_eV_per_atom": 0.78, "dimensions_of_bonding": 3, "is_polar": false, "nearest_neighbours_Å": {"La–Co": 2.64, "La–Ir": 2.71}, "neighbours": {"La1": "2 Co at 2.64 Å, 1 Ir at 2.76 Å and 6 La (2 at 3.64, 2 at 3.75 and 2 at 3.78 Å)", "La2": "2 Ir at 2.71 and 3.12 Å, 2 Co at 3.06 Å and 11 La at 3.71 to 4.15 Å", "La3": "4 Ir at 2.95 to 3.20 Å and 5 La at 3.64 to 3.77 Å", "La4": "1 Co at 2.70 Å, 3 Ir (2 at 2.93 and 1 at 3.23 Å) and 7 La at 3.64 to 3.88 Å", "Co": "6 La (2 at 2.64, 2 at 2.70 and 2 at 3.06 Å) and 1 Co at 2.79 Å", "Ir1": "6 La (2 at 2.76 and 4 at 2.97 Å) [octahedron, angles 79 to 101°]", "Ir2": "7 La at 2.93 to 3.12 Å", "Ir3": "7 La at 2.71 to 3.23 Å"}, "lowest_mixture_of_other_formulas": [{"formula": "La7Ir3", "space_group": "P6_3mc", "share_of_atoms": 0.877, "formation_energy_eV_per_atom": -0.635, "structure_is_from": "the Materials Project"}, {"formula": "LaCo13", "space_group": "Fm-3c", "share_of_atoms": 0.074, "formation_energy_eV_per_atom": -0.012, "structure_is_from": "the Materials Project"}, {"formula": "LaCo3", "space_group": "R-3m", "share_of_atoms": 0.049, "formation_energy_eV_per_atom": -0.036, "structure_is_from": "Alexandria"}], "energy_above_that_mixture_meV_per_atom": 70}, "structure": {"cell": {"a": 15.965, "b": 7.467, "c": 9.636, "beta": 106.49}, "sites": [["La", "4i", 0.0438, 0, 0.7983], ["La", "4i", 0.495, 0, 0.2021], ["La", "8j", 0.1497, 0.2528, 0.5564], ["La", "8j", 0.1729, 0.2518, 0.1085], ["Co", "4g", 0, 0.187, 0], ["Ir", "2c", 0, 0, 0.5], ["Ir", "4i", 0.3044, 0, 0.6486], ["Ir", "4i", 0.3197, 0, 0.1622]], "relaxed_in": "r²SCAN", "before_relaxation": {"source": "a calculated one from the Alexandria database", "space_group": "C2/m", "cell": {"a": 16.583, "b": 7.634, "c": 9.213, "beta": 105.57}, "sites": [["La", "4i", 0.0147, 0, 0.8053], ["La", "4i", 0.4971, 0, 0.2258], ["La", "8j", 0.1516, 0.2475, 0.5662], ["La", "8j", 0.1715, 0.2638, 0.0982], ["Co", "4g", 0, 0.2578, 0], ["Ir", "2c", 0, 0, 0.5], ["Ir", "4i", 0.3028, 0, 0.6436], ["Ir", "4i", 0.3145, 0, 0.1651]]}}, "notes_on_the_results": {"notes": ["The crystal's relaxation moved far from the starting structure.", "No lower state came from starting with parallel or opposed spins."]}, "run_times": {"relaxation_and_ground_state": ["The learned potential PET-OMat, first guess at the structure, which DFT may not use (19 atoms): 7 s on 4 vCPUs (AMD EPYC).", "Our DFT code, r²SCAN single point, 21 runs: from 10 s (19 atoms, 100 k-points, light settings) to 3.2 min (38 atoms, 50 k-points, spin-polarised, light settings) on 16 vCPUs, summing to 20 min.", "Our DFT code, r²SCAN relaxation (19 atoms, 75 k-points, 13 steps): 52 s on 16 vCPUs (AMD EPYC).", "Our DFT code, r²SCAN single point with band energies (19 atoms, 96 k-points, bands at 156 k-points): 2.0 min on 16 vCPUs (Intel Xeon).", "Our DFT code, r²SCAN single point with density of states (19 atoms, 36 k-points, 288-point k-mesh for the density of states): 49 s on 16 vCPUs (Intel Xeon).", "Our DFT code, r²SCAN+SOC single point with density of states (19 atoms, 36 k-points, 288-point k-mesh for the density of states): 2.9 min on 16 vCPUs (Intel Xeon).", "Together these used 7.1 vCPU-hours."]}}